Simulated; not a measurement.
{"formula": "RbLiScBr5", "space_group": "C2/c", "property": "orbital make-up of the electronic states", "method": {"name": "r²SCAN+rVV10, with Löwdin's projections of the states", "program": "our DFT code", "known_error": "In our tests on 61 crystals, our DFT code and VASP agreed within 0.05 eV on a centre and 1 point on a share nine times in ten, but another choice of orbitals often changes a share by 10 to 60% of itself, and typically moves a centre by 0.1 eV, or by 0.3 for an early metal's d and 0.7 for a metal's p."}, "notes": ["Our DFT code projects the states on free atoms' orbitals, made orthogonal by Löwdin's method, and our own script averages over energy, so counts and shares are approximate.", "A shell's centre is the mean energy of the middle 80% of its filled states, over all its element's atoms, and its marks are the means around their 10% and 90% points. Its count includes its share of the bonds, so a formally empty shell has one too.", "Energies are from the valence-band top, and states are counted down to −17 eV. A shell may have gaps between its marks, so its centre is a mean and needn't be a level. Weight in a distant band can pull a mark far out, and the centre too.", "The shares of the highest filled and the lowest empty state are means over any states that are degenerate with them. Those within 0.3 eV can differ, since a flatter band nearby can outweigh that state.", "The rest of the states lies in shells that aren't named, such as most elements' outer s, or in no orbital, as between the atoms. Most metals' empty p shells aren't projected on, so their neighbours' counts and shares take in part of that weight.", "The d shell of Sc is wide enough to take in part of the neighbours' states, so its weight in the filled states can be too high.", "These states are calculated without spin–orbit coupling, which would split Br 4p and Rb 4p.", "The remaining notes are on the crystal's structure and ground state.", "The gap of a halide in r²SCAN+rVV10 is typically 25 to 35% too narrow, by our tests."], "values": {"filled_shells": {"Rb 4p": {"electrons_per_atom": 6.0, "centre_eV": -8.88, "lower_mark_eV": -8.9, "upper_mark_eV": -8.8}, "Sc 3d": {"electrons_per_atom": 1.5, "centre_eV": null, "lower_mark_eV": null, "upper_mark_eV": -0.9}, "Br 4p": {"electrons_per_atom": 5.6, "centre_eV": -1.22, "lower_mark_eV": -2.5, "upper_mark_eV": -0.2}}, "shares_within_0.3_eV_of_the_valence_band_top_percent": {"Br 4p": 98, "Sc 3d": 1, "the rest": 1}, "shares_within_0.3_eV_of_the_conduction_band_bottom_percent": {"Sc 3d": 89, "Br 4p": 7, "the rest": 4}, "shares_of_the_highest_filled_state_percent": {"Br 4p": 99, "the rest": 1}, "shares_of_the_lowest_empty_state_percent": {"Sc 3d": 91, "Br 4p": 5, "the rest": 4}}, "structure": {"cell": {"a": 8.838, "b": 12.197, "c": 9.927, "beta": 109.83}, "sites": [["Rb", "4e", 0, 0.3528, 0.25], ["Li", "4e", 0, 0.6866, 0.25], ["Sc", "4a", 0, 0, 0], ["Br", "4e", 0, 0.0753, 0.25], ["Br", "8f", 0.1079, 0.1958, 0.5996], ["Br", "8f", 0.2007, 0.4293, 0.9475]], "relaxed_in": "r²SCAN+rVV10", "starting_structure": "a calculated one from the Alexandria database"}, "ground_state": {"method": "r²SCAN+rVV10", "program": "our DFT code", "energy_above_hull_meV_per_atom": 43, "magnetic_order": "none"}, "notes_on_the_results": {"notes": ["Part of Sc 3d lies far down, among the s bands, which pull its lower mark down to −8.7 eV, and can pull its centre too, which comes out at −2.03 eV, so neither is given as a value.", "The highest energy at which Rb 4p holds most of the states is −8.81 eV, and the next band begins 5.30 eV above that."]}, "run_times": {"this_property": ["Our DFT code, r²SCAN+rVV10 single point with density of states (16 atoms, 48 k-points, 384-point k-mesh for the density of states): 44 s on 16 vCPUs (Intel Xeon)."]}}